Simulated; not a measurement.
{"formula": "Cs4YF7", "space_group": "C2/m", "property": "electric field gradients and quadrupole couplings", "method": {"name": "r²SCAN", "program": "dft", "known_error": "In our tests on 74 crystals, 83 quadrupole couplings of various elements lay typically 10% from the measured ones, and within 25% four times in five, though small ones can be far off."}, "notes": ["The gradients are for atoms at rest. Vzz is the tensor's principal value of largest size. A coupling is the size of eQVzz/h, for the isotope's tabulated quadrupole moment Q (Stone, IAEA, INDC(NDS)-0833, 2021). A site's number counts its element's sites in the structure's order.", "The remaining notes are on the crystal's structure and ground state.", "The gap of a halide in r²SCAN is typically 25 to 35% too narrow, by our tests."], "structure": {"cell": {"a": 14.769, "b": 4.473, "c": 11.252, "beta": 124.01}, "sites": [["Cs", "4i", 0.2825, 0, 0.6645], ["Cs", "4i", 0.4198, 0, 0.2649], ["Y", "2a", 0, 0, 0], ["F", "2b", 0, 0.5, 0], ["F", "4i", 0.0242, 0, 0.208], ["F", "4i", 0.1747, 0, 0.1088], ["F", "4i", 0.3645, 0, 0.4764]], "relaxed_in": "r²SCAN", "starting_structure": "a calculated one from the Alexandria database"}, "values": {"sites": {"Cs1": {"Vzz_1e21_V_per_m2": -7.43, "asymmetry": 0.54, "Vzz_axis": "along b", "isotope": "133Cs", "quadrupole_coupling_size_MHz": 0.616, "highest_NQR_line_MHz": 0.128}, "Cs2": {"Vzz_1e21_V_per_m2": 11.0, "asymmetry": 0.66, "Vzz_axis": "along b", "isotope": "133Cs", "quadrupole_coupling_size_MHz": 0.909, "highest_NQR_line_MHz": 0.186}, "Y": {"Vzz_1e21_V_per_m2": 8.6, "asymmetry": 0.37}, "F1": {"Vzz_1e21_V_per_m2": 3.06, "asymmetry": 0.3}, "F2": {"Vzz_1e21_V_per_m2": -0.64, "asymmetry": 0.53}, "F3": {"Vzz_1e21_V_per_m2": -0.6, "asymmetry": 0.15}, "F4": {"Vzz_1e21_V_per_m2": -0.43, "asymmetry": 0.06}}}, "ground_state": {"method": "r²SCAN", "program": "dft", "energy_above_hull_meV_per_atom": 60, "magnetic_order": "none"}, "run_times": {"this_property": ["r²SCAN single point with electric field gradients (12 atoms, 120 k-points): 17 s on 4 vCPUs (Intel Xeon)."]}}